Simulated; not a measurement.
{"material": "amorphous P₈Se₉₂", "family": "infrared chalcogenide glasses", "design": {"base": "Se", "second": "P", "second_percent": 8, "third": null, "third_percent": 0, "fourth": null, "fourth_percent": 0}, "nominal_atomic_percent": {"P": 8.0, "Se": 92.0}, "method": "One cell of this glass, which learned potentials quenched from the melt and DFT then relaxed. One cell's values scatter about the glass's. The melts were cooled under a load, which was chosen to bring six trial glasses near their measured densities. So fast a quench leaves more disorder than a real glass has, and the composition may really crystallise or unmix. VASP then calculated the cells in r²SCAN+rVV10 at one k-point, without spin. A cell counts as relaxed if no force is over 0.15 eV/Å. A learned potential proposes how the ions follow a strain or a field, and directions in which it slides are pinned. That can leave one cell's modulus a fifth too high. The moduli are Voigt's averages, an upper bound. Neighbours are counted within 0.4 Å of the sum of their covalent radii but not across four-membered rings, and their means are over the atoms. The mean bond length averages each kind of bond's median. The formation energy is from the elements' crystals and molecules, whose runs had their own cutoff and k-meshes, with no correction. The electrons' responses are plain r²SCAN's. The spectrum is of independent electrons on a finer mesh, with the empty bands raised by HSE06's shift. Tauc's line is fitted where α is 100,000 to 400,000 per cm. The index is at 1550 nm, from that spectrum alone. The index leaves out the defects' absorption, below the Tauc gap or under 0.25 eV in r²SCAN. A nearly gapless cell's index can be a fifth from the others'.", "check_against_measurements": {"summary": "Against measurements on chalcogenide films and glasses, this method's mean error, and its root-mean-square error in a change, were: density 3% low and 4% (32 cases, and 1 with no value); Young's modulus 14% low and 20% (32 cases); index 7% high and 11% (18 cases); dielectric constant κ 4% high and 24% (8 cases, and 2 with no value); Tauc gap 22% low and 29% (27 cases). Over amorphous materials of all sorts, they were 1% high and 2% for 50 bond lengths, and 1% high and 13% for 53 coordination numbers. Between like materials the Tauc gap did no better than predicting no change. There were too few cases to judge dielectric constant κ. No formation energy or thermal conductivity was compared.", "properties": {"density": {"bar": "met", "least_change_taken_as_resolved": "10%"}, "Young's modulus": {"bar": "missed, with an error in a change of 20%, against a bar of 13% and 44% for predicting no change", "least_change_taken_as_resolved": "22%"}, "refractive index": {"bar": "missed, with an error in a change of 11%, against a bar of 3.5% and 22% for predicting no change", "least_change_taken_as_resolved": "13%"}, "mean bond length": {"bar": "missed, with an error in a change of 2.7% among films, against a bar of 2% and 22% for predicting no change", "least_change_taken_as_resolved": "4%"}, "mean coordination number": {"bar": "missed, with an error in a change of 13% (15% among films), against a bar of 10% and 69% for predicting no change", "least_change_taken_as_resolved": "17%"}}, "failed": {"Tauc gap, between like materials": "an error in a change of 29%, against a bar of 9% and 24% for predicting no change"}}, "atoms_in_the_cell": {"P": 8, "Se": 92}, "density_g_per_cm3": 4.024, "youngs_modulus_gpa": 11.172, "mean_coordination": 2.08, "mean_bond_length_angstrom": 2.338, "formation_energy_ev_per_atom": 0.066, "bulk_modulus_gpa": 9.764, "shear_modulus_gpa": 4.267, "failures": [], "structure_from_the_learned_potential": {"cubic_cell_side_angstrom": 14.537, "positions_angstrom": {"P": [[5.084, 5.327, 1.922], [2.375, 6.152, 14.503], [9.89, 7.674, 1.754], [9.076, 9.524, 4.553], [9.184, 9.131, 9.63], [0.278, 12.694, 10.656], [12.225, 10.407, 11.065], [5.661, 5.481, 10.793]], "Se": [[2.182, 9.969, 4.554], [11.678, 12.828, 13.576], [13.934, 1.894, 10.576], [8.969, 5.259, 9.305], [10.781, 5.362, 6.214], [8.517, 3.401, 7.9], [12.454, 8.719, 9.562], [4.281, 3.275, 9.114], [1.684, 3.462, 11.91], [13.413, 8.223, 1.334], [2.706, 5.944, 5.779], [1.449, 9.639, 10.299], [5.831, 10.207, 9.792], [12.615, 12.4, 10.026], [5.814, 11.323, 4.351], [6.974, 5.162, 0.573], [5.944, 11.886, 11.502], [10.627, 2.426, 7.587], [12.724, 6.166, 11.533], [2.386, 10.99, 1.019], [7.711, 1.411, 11.557], [2.864, 10.199, 12.253], [4.051, 7.195, 1.044], [8.976, 6.208, 4.973], [2.316, 11.865, 3.186], [1.3, 7.594, 13.38], [10.783, 0.538, 8.941], [13.28, 12.838, 6.362], [8.579, 13.942, 12.263], [2.035, 2.068, 4.154], [4.53, 11.637, 6.363], [7.258, 2.85, 0.511], [13.345, 9.969, 12.784], [4.661, 10.865, 0.483], [2.309, 10.855, 8.584], [4.816, 4.986, 5.365], [5.803, 6.433, 3.795], [14.379, 9.694, 4.645], [5.227, 13.099, 14.45], [9.765, 13.364, 7.681], [13.859, 5.141, 13.307], [3.828, 7.456, 9.071], [1.288, 1.943, 1.896], [3.635, 12.31, 11.638], [11.67, 2.505, 3.165], [0.258, 5.387, 8.368], [3.769, 1.999, 7.184], [8.091, 11.526, 4.948], [5.438, 14.27, 3.386], [6.081, 2.029, 13.181], [13.241, 14.22, 2.526], [10.606, 4.047, 0.067], [12.601, 3.191, 13.802], [0.726, 1.683, 8.644], [0.199, 3.044, 5.308], [6.802, 13.661, 1.536], [10.807, 11.919, 1.026], [13.584, 10.529, 6.67], [10.551, 0.294, 13.357], [10.837, 9.433, 8.04], [12.856, 4.856, 9.574], [10.289, 8.65, 14.271], [12.84, 5.938, 5.199], [11.654, 8.705, 2.852], [7.752, 10.584, 8.556], [8.498, 1.15, 4.578], [7.059, 2.909, 4.28], [5.075, 1.973, 3.134], [7.362, 8.429, 12.173], [5.723, 0.73, 6.752], [0.801, 14.304, 1.317], [7.794, 4.734, 11.247], [3.37, 4.438, 13.469], [0.266, 0.048, 11.857], [13.806, 1.462, 6.749], [1.349, 13.128, 8.699], [0.518, 7.152, 2.676], [3.384, 7.93, 6.853], [9.953, 10.583, 11.286], [11.063, 13.242, 5.702], [8.169, 9.027, 2.53], [9.215, 7.094, 12.897], [9.894, 1.081, 2.669], [1.073, 5.164, 1.593], [3.281, 2.063, 10.897], [8.076, 8.098, 6.053], [10.956, 4.583, 2.35], [6.07, 6.578, 8.866], [14.056, 7.045, 6.864], [12.696, 11.983, 2.446], [5.451, 7.118, 12.382], [5.607, 13.176, 7.774]]}}, "structure_relaxed_by_dft": {"cubic_cell_side_angstrom": 14.582, "positions_angstrom": {"P": [[5.021, 5.341, 1.963], [2.341, 6.18, 14.559], [9.919, 7.669, 1.732], [9.182, 9.327, 4.654], [9.35, 9.171, 9.305], [0.147, 12.739, 10.74], [12.203, 10.397, 10.946], [5.352, 5.679, 10.866]], "Se": [[2.29, 9.935, 4.238], [11.52, 12.645, 13.579], [13.938, 1.983, 10.649], [8.652, 5.149, 9.499], [10.677, 5.348, 6.4], [8.278, 3.336, 8.03], [12.518, 8.826, 9.318], [4.166, 3.331, 9.121], [1.759, 3.488, 11.989], [13.452, 8.204, 1.284], [2.528, 6.171, 5.673], [1.48, 9.903, 10.507], [5.984, 10.033, 9.945], [12.573, 12.45, 10.026], [6.09, 11.438, 4.654], [6.808, 5.538, 0.533], [6.108, 11.798, 11.512], [10.462, 2.501, 7.771], [12.552, 6.06, 11.438], [3.15, 11.633, 1.141], [7.615, 1.513, 11.866], [2.741, 10.791, 12.503], [3.925, 7.204, 1.194], [8.875, 5.997, 5.047], [3.052, 12.009, 3.459], [1.352, 7.68, 13.439], [10.727, 0.551, 9.039], [13.513, 13.01, 6.359], [8.599, 14.032, 12.214], [1.937, 1.556, 4.293], [4.929, 11.583, 6.699], [7.747, 3.382, 0.655], [13.28, 9.864, 12.67], [5.271, 10.675, 0.785], [2.405, 10.999, 8.787], [4.56, 5.015, 5.364], [5.771, 6.369, 3.868], [14.536, 10.076, 4.235], [6.595, 12.471, 0.035], [9.912, 13.427, 7.648], [13.868, 5.223, 13.187], [3.657, 7.515, 9.036], [1.261, 1.502, 2.012], [3.861, 12.555, 11.57], [11.552, 2.72, 3.311], [0.226, 5.609, 8.285], [3.602, 1.995, 7.265], [8.419, 11.391, 5.169], [5.504, 14.321, 3.156], [6.436, 1.96, 13.9], [12.78, 14.285, 2.4], [10.789, 3.623, 14.397], [12.97, 3.094, 13.765], [0.622, 1.806, 8.692], [0.308, 2.922, 5.32], [7.404, 13.466, 2.0], [10.457, 11.859, 0.938], [13.878, 10.683, 6.408], [10.612, 0.182, 13.302], [10.992, 9.783, 7.814], [12.918, 4.852, 9.452], [10.207, 8.611, 14.275], [12.688, 5.777, 5.237], [11.71, 8.682, 2.817], [7.685, 10.483, 8.384], [8.342, 1.283, 4.649], [6.89, 2.987, 4.149], [5.183, 1.948, 2.669], [7.556, 8.263, 11.925], [5.558, 0.823, 6.651], [0.377, 14.055, 1.373], [7.361, 4.656, 11.383], [3.408, 4.464, 13.582], [0.146, 0.044, 11.911], [13.642, 1.66, 6.839], [1.377, 13.267, 8.915], [0.383, 7.019, 2.663], [3.253, 8.097, 6.838], [9.936, 10.577, 11.091], [11.293, 13.435, 5.726], [8.237, 9.023, 2.609], [9.209, 6.898, 12.995], [9.895, 1.134, 2.855], [0.967, 5.087, 1.481], [3.343, 2.094, 10.99], [8.035, 7.943, 6.089], [10.868, 4.554, 1.984], [5.919, 6.602, 8.879], [13.892, 7.131, 6.713], [12.204, 12.029, 2.537], [5.42, 7.44, 12.363], [5.836, 13.436, 7.862]]}}, "run_times": ["melt and quench on a learned NEP in LAMMPS, and an anneal on PET-MAD-S 1.6, 6 runs (100 atoms): 929 to 1,191 s each on 4 vCPUs (AMD EPYC, Intel Xeon).", "r²SCAN+rVV10 relaxation in VASP, 6 runs (100 atoms): 508 to 1,974 s each on 16 vCPUs (AMD EPYC, Intel Xeon).", "r²SCAN response to a field in VASP, 3 runs (100 atoms): 3,141 to 3,358 s each on 16 vCPUs (AMD EPYC).", "r²SCAN+rVV10 force constants in VASP, 3 runs (100 atoms): 658 to 924 s each on 16 vCPUs (AMD EPYC).", "r²SCAN+rVV10 elastic constants in VASP, 6 runs (100 atoms): 680 to 2,019 s each on 16 vCPUs (AMD EPYC, Intel Xeon).", "HSE06 levels in VASP, 4 runs (100 atoms): 271 to 334 s each on 16 vCPUs (AMD EPYC).", "r²SCAN optical spectrum in VASP, 4 runs (100 atoms): 594 to 1,128 s each on 16 vCPUs (AMD EPYC).", "r²SCAN response to a field in VASP, with no result: 140 s on 16 vCPUs (AMD EPYC)."]}